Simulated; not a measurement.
{"title": "A matched pair for the selective deposition of TaN: TaCl₅, with aniline as the inhibitor, on Cu(111) and on SiO₂", "precursor": "TaCl₅ [tantalum pentachloride]", "inhibitor": "aniline", "co-reactant": "NH₃ [ammonia]", "series": ["Selective deposition: TaCl₅ [tantalum pentachloride], after aniline, on two surfaces. The first is each member in turn, and the second is amorphous SiO₂ with 4.1 OH per nm²", "Selective deposition: each precursor, after aniline, on two surfaces. The first is bare Cu(111), and the second is amorphous SiO₂ with 4.1 OH per nm²"], "method": "Plane-wave PAW DFT, on periodic slabs. Learned potentials quenched any glass and proposed the poses and paths, and r²SCAN+rVV10 refined the lowest, so it gives the structures, bond lengths and charges. The other functionals' energies are single points on those structures, with hybrids only where the slab has a gap. A lower pose or path may exist, and only a few sorts of first reaction were searched. On a layer those were up to three sorts at what is left of the surface, and one attack on the inhibitor.", "known_errors": "Such calculations failed our test of whether they predict a measured selectivity. A kinetic rule, which we fixed beforehand, turned their energies into a call of growth on one surface, on the other, or with no selectivity. It was right for 22 of 50 published cases (44%), where always saying “no selectivity” is right for 25. Of the 25 selective cases it got 6 and had 3 backwards, and it called 9 of the other 25 selective. Where all the functionals agreed it was right for 19 of 38. On 24 further cases it got 11, as does that same guess. This tests the slabs, the energies and that rule together, and says nothing of any one energy's accuracy. The simpler comparisons of rates that are given here weren't tested themselves, and neither they nor the methods' agreement should be read as a forecast of whether or where a film grows. Each surface is one small, ideal patch, which is taken to stay as it is. A rate is that of the most reactive site that was found, however scarce, so a face with few such sites can seem as reactive as one with many. Steps, grain boundaries, dirt, later reactions, the precursor's decomposition in the gas and the growth of nuclei are left out, so a ratio of first steps' rates isn't a film's selectivity. This method's transition states missed our check against measurements: r²SCAN+rVV10 put 18 of 19, mostly of small molecules on silicon and metals, lower against the gas than experiments do, and was off by 0.38 eV on average (76% of their mean size, or 3.7 decades in a rate at 250 °C), and rev-vdW-DF2 by 0.30 eV (59%). A second check judged r²SCAN+rVV10's mean errors by pass marks that we fixed beforehand. Its measurements are mostly of small molecules, and its desorptions mostly of weakly bound ones, near 200 K. The 55 free-energy barriers to desorption from metals were 22% off, mostly too high, which passes, but is no better than guessing one value for all (rev-vdW-DF2 was 30% off, mostly too low, and misses). Without Au and Ag r²SCAN+rVV10's error is 32%, which would miss. The 31 on bare oxides and graphite were 18% off, which passes (rev-vdW-DF2 was 29% off, and misses). The 20 prefactors of desorption were 1.5 decades off, mostly too high, which only just passes, but is no better than guessing one value for all. The 16 free-energy barriers to a first reaction on metals were 26% off, mostly too low, which misses (rev-vdW-DF2 was 26% off, mostly too low, and misses). The 14 free-energy barriers to a layer's decomposition on metals were 51% off, mostly too high, which misses, and is no better than guessing one value for all (rev-vdW-DF2 was 50% off, and misses). The worst was four times too high, in a perfect layer that left its fragments no free site, and 3 more layers gave no value. The 10 chances that a precursor reacts at a collision were 4.2 decades off, too high in 8, which misses, and is no better than guessing one value for all (rev-vdW-DF2 was 4.0 decades off, too high in 8, and misses). About half of those references are our estimates from the dose that saturates a face, whereas the calculation is for its best site. The 12 chances that H₂ or CH₄ reacts at a collision with a metal were 1.6 decades off, too high in 12, which passes (rev-vdW-DF2 was 1.0 decades off, too high in 10, and passes). The 43 full layers' densities were 27% off, which misses. On metals the outcome was right for 42 of 43 molecules that react on heating, and 18 of 27 that leave whole, which misses. Another 5 of its slowest cases hadn't ended. No rate was checked for a precursor of Mo, Ru or Hf, on a native oxide, or for any precursor on a layer. The SiO₂ slab isn't in its lowest form. The values here count from the slab as it was prepared, unless they say otherwise.", "definitions": "Energies are electronic ones, in eV, with no zero-point term. A binding energy, a top and a reaction energy count from the surface and the molecule apart, and are negative where they lie lower. A reaction's top is its highest saddle, or what stands in for one, and its products may lie higher still. Its barrier is that top above the whole molecule's bound state, as it's given. No barrier was searched between that state and the gas or a path's start, so the desorption barrier is taken as the binding's size. A reaction's values are those of the site where its path was followed, and its product may lie lower at another. A table of the fastest reaction's rates takes each method's own fastest at each temperature. But on a layer each reaction's way in from the gas was followed too, and gives the top where it's the harder step. A layer's loss counts from the intact layer, with any co-reactant apart. It's that of one of the better-held molecules, so a weaker one may go sooner, and the last ones later. A method that has no value for it is given r²SCAN+rVV10's in the fates. Those and the uptakes are a freshly dosed layer's, before any co-reactant. A star marks what is bound to the surface, and ·H a molecule or ligand that has taken up a hydrogen.", "rates": {"about": "Rates are by transition-state theory, from each named method's energies on r²SCAN+rVV10's structures, with a value for each temperature. The spread is the range of the methods' logarithms. rev-vdW-DF2 and optB88-vdW are close kin, so their agreement shows little. Gases are ideal, with their translation, rigid rotation, symmetry number and spin. Calculated vibrations are r²SCAN+rVV10's harmonic ones, of the whole molecule and of the surface's light atoms that it engages. A small imaginary one counts as real, and any under 50 cm⁻¹ is raised to that. Vibrations from the clean face are r²SCAN+rVV10's harmonic ones for the same sort of state without the inhibitor, so they leave out any entropy that crowding takes. Estimated vibrations come from a rule of ours, which turns a gas's rigid motions into soft vibrations and is fitted to calculated ones, so their prefactors are only typical ones. On 919 calculated states, most of them outside that fit, it misses the free energy's thermal part by 12% on average (about 13-fold in a rate at 280 °C), and by far more with bulky ligands, so it's shifted to match a like calculated state where there is one. Every site is taken to cover 0.2 nm², to match the calculated one, to ignore its neighbours and to trap each molecule that strikes it while it's empty. Desorption follows from that by detailed balance. “At once” marks a constant over kT/h, about 10¹³ s⁻¹, where this theory fails and no spread is given. A reaction's rate is how fast an unreacted site is converted for good, if that were its only reaction. A product can fall back until its by-product leaves, or until a further step uses it up, which is assumed to take a second. Only the time that a site spends unreacted is counted, so a rate can exceed that step's. A layer's group that leaves as a molecule counts as lost only once it's in the gas. An H atom that splits off an arriving molecule on a metal is assumed not to return. The rate includes the wait for a molecule, so it can't exceed the collisions, and methods that all reach that limit may still differ on the barrier. Tunnelling, other conformers and a weakly bound molecule's free gliding are left out, so the spread isn't the whole error. These are single steps on an ideal face, and not rates of growth.", "celsius": [250, 400, 550], "pressures_Pa": {"precursor": 10, "inhibitor": 100, "co-reactant": 100}}, "surfaces": {"Cu(111)": {"is": "bare Cu(111)", "work_function_eV": {"r²SCAN+rVV10": 4.93}}, "SiO₂": {"is": "amorphous SiO₂ with 4.1 OH per nm²", "note": "This is one patch of 1.5 nm² of one glass, whose sites differ from each other and from other patches'. It has strained small rings, and hollows about 5 Å deep.", "slab's_band_edges_from_the_vacuum_eV": {"r²SCAN+rVV10": {"highest_filled": -8.15, "lowest_empty": -1.93}, "HSE06-D3(BJ)": {"highest_filled": -9.09, "lowest_empty": -1.75}}}}, "precursor_on_the_clean_surfaces": {"Cu(111)": {"cell": "0.88 nm², 64 atoms before the gas, 4×4 k-points and 510 eV", "whole_molecule": {"held_by": "3 bonds between its Ta and the face's Cu and 6 bonds between its Cl and the face's Cu", "shortest_distances_Å": {"its Ta to the face's Cu": 2.52, "its Cl to the face's Cu": 2.42}, "its_most_stretched_bond": "Ta–Cl, by 10%", "bader_charge_of_the_bound_molecule_e": -0.6, "binding_energy_eV": {"r²SCAN+rVV10": -1.61, "rev-vdW-DF2": -0.98, "optB88-vdW": -1.0, "spread": "0.63 eV (39%)"}, "vibrations": "calculated", "desorption": {"log10_prefactor_per_second_at_400_C": 16.3, "log10_rate_constant_per_second": {"r²SCAN+rVV10": [2.1, 5.3, 7.3], "rev-vdW-DF2": [8.1, 10.0, 11.1], "optB88-vdW": [8.0, 9.9]}}}, "fastest_reaction_by_r²SCAN+rVV10_at_400_C": {"equation": "TaCl₅ → TaCl₄* + Cl*", "doubts": ["Some of these results are doubtful; see the notes after them."], "sort": "scission of its Ta–Cl bond", "lengths_at_its_top_Å": {"Ta–Cl, parting": 3.07}, "bader_charge_of_the_gas's_atoms_at_its_end_e": -0.82, "reaction_energy_eV": {"r²SCAN+rVV10": -2.05, "rev-vdW-DF2": -1.32, "optB88-vdW": -1.35, "spread": "0.73 eV (36%)"}, "vibrations": "calculated", "log10_prefactor_per_second_at_400_C": 12.4, "notes_on_the_results": {"doubts": ["By r²SCAN+rVV10 at 400 °C its product mostly falls back, so its rate rests on the assumed further step, and would be higher if that is quicker, as when its parts move apart on the metal or one of them desorbs.", "Its reaction energy is that of a lower form of the product, to which no way was calculated."]}}}, "SiO₂": {"cell": "1.45 nm², 101 atoms before the gas, 1×1 k-points and 540 eV", "whole_molecule": {"held_by": "1 bond between its Ta and the face's O and 1 hydrogen bond between its Cl and the face's H", "shortest_distances_Å": {"its Ta to the face's O": 2.24, "its Cl to the face's H": 2.37}, "its_most_stretched_bond": "Ta–Cl, by 4%", "bader_charge_of_the_bound_molecule_e": -0.05, "binding_energy_eV": {"r²SCAN+rVV10": -1.22, "rev-vdW-DF2": -1.0, "optB88-vdW": -1.18, "HSE06-D3(BJ)": -1.23, "ωB97M-V": -1.25, "spread": "0.25 eV (20%)"}, "vibrations": "calculated", "desorption": {"log10_prefactor_per_second_at_400_C": 17.4, "log10_rate_constant_per_second": {"r²SCAN+rVV10": [6.8, 9.2, 10.6], "rev-vdW-DF2": [8.9, 10.8, 12.0], "optB88-vdW": [7.2, 9.5, 10.9], "HSE06-D3(BJ)": [6.7, 9.1, 10.6], "ωB97M-V": [6.5, 9.0, 10.5], "spread": [2.4, 1.8, 1.5]}}}, "fastest_reaction_by_r²SCAN+rVV10_at_400_C": {"equation": "O–H* + TaCl₅ → O–TaCl₄* + HCl", "doubts": ["Some of these results are doubtful; see the notes after them."], "sort": "exchange of its Cl with the face's O–H", "lengths_at_its_top_Å": {"O–H, parting": 2.29, "H–Cl, forming": 1.29, "Ta–O, forming": 1.92}, "reaction_energy_with_the_by_product_in_the_gas_eV": {"r²SCAN+rVV10": -0.92, "rev-vdW-DF2": -0.73, "optB88-vdW": -0.89, "HSE06-D3(BJ)": -0.94, "ωB97M-V": -1.03, "spread": "0.30 eV (33%)"}, "desorption_barrier_of_the_by_product_eV": {"r²SCAN+rVV10": 0.22, "rev-vdW-DF2": 0.19, "optB88-vdW": 0.23, "HSE06-D3(BJ)": 0.23, "ωB97M-V": 0.19, "spread": "0.04 eV (18%)"}, "vibrations": "calculated", "log10_prefactor_per_second_at_400_C": 15.1, "notes_on_the_results": {"doubts": ["Another proposed path, which might be lower, came to nothing in DFT.", "Its saddle is very loose, or another motion's."]}}}}, "inhibitor_on_the_clean_surfaces": {"Cu(111)": {"cell": "0.88 nm², 64 atoms before the gas, 4×4 k-points and 510 eV", "whole_molecule": {"held_by": "1 bond between its N and the face's Cu", "shortest_distances_Å": {"its N to the face's Cu": 2.21}, "bader_charge_of_the_bound_molecule_e": 0.06, "binding_energy_eV": {"r²SCAN+rVV10": -1.18, "rev-vdW-DF2": -0.86, "optB88-vdW": -0.96, "spread": "0.32 eV (27%)"}, "vibrations": "calculated", "desorption": {"log10_prefactor_per_second_at_400_C": 16.9, "log10_rate_constant_per_second": {"r²SCAN+rVV10": [6.8, 9.1, 10.5], "rev-vdW-DF2": [9.8, 11.4, 12.4], "optB88-vdW": [8.9, 10.7, 11.8], "spread": [3.0, 2.3, 1.9]}}}, "fastest_reaction_by_r²SCAN+rVV10_at_400_C": {"equation": "aniline → NHPh* + H*, by N–H scission", "doubts": ["Some of these results are doubtful; see the notes after them."], "sort": "scission of its N–H bond", "lengths_at_its_top_Å": {"N–H, parting": 1.62}, "bader_charge_of_the_gas's_atoms_at_its_end_e": -0.78, "reaction_energy_eV": {"r²SCAN+rVV10": -0.78, "rev-vdW-DF2": -0.26, "optB88-vdW": -0.29, "spread": "0.52 eV (67%)"}, "vibrations": "calculated", "log10_prefactor_per_second_at_400_C": 12.7, "notes_on_the_results": {"doubts": ["By r²SCAN+rVV10 at 400 °C its H could return within a second, so its rate holds only if that H is carried off.", "Its reaction energy is that of a lower form of the product, to which no way was calculated."]}}, "other_reactions": [{"equation": "aniline → C₆H₆N* + H*, by C–H scission", "r²SCAN+rVV10": {"reaction_energy_eV": -0.48}}]}, "SiO₂": {"cell": "1.45 nm², 101 atoms before the gas, 1×1 k-points and 540 eV", "whole_molecule": {"held_by": "1 hydrogen bond between its N and the face's H", "shortest_distances_Å": {"its N to the face's H": 1.73}, "bader_charge_of_the_bound_molecule_e": 0.11, "binding_energy_eV": {"r²SCAN+rVV10": -1.13, "rev-vdW-DF2": -1.03, "optB88-vdW": -1.3, "HSE06-D3(BJ)": -1.16, "ωB97M-V": -1.17, "spread": "0.27 eV (24%)"}, "vibrations": "calculated", "desorption": {"log10_prefactor_per_second_at_400_C": 17.1, "log10_rate_constant_per_second": {"r²SCAN+rVV10": [7.5, 9.6], "rev-vdW-DF2": [8.5, 10.4, 11.6], "optB88-vdW": [5.8, 8.4, 9.9], "HSE06-D3(BJ)": [7.2, 9.4, 10.8], "ωB97M-V": [7.1, 9.4, 10.8]}}}, "fastest_reaction_by_r²SCAN+rVV10_at_400_C": {"equation": "OH* + aniline → NHPh* + H₂O", "doubts": ["Some of these results are doubtful; see the notes after them."], "sort": "condensation of its N–H with the face's O–H group", "lengths_at_its_top_Å": {"N–H, parting": 1.34, "O–H, parting": 1.34, "Si–N, forming": 1.85, "H–O, forming": 1.18}, "desorption_barrier_of_the_by_product_eV": {"r²SCAN+rVV10": 0.5, "rev-vdW-DF2": 0.38, "optB88-vdW": 0.46, "HSE06-D3(BJ)": 0.39, "ωB97M-V": 0.47, "spread": "0.12 eV (24%)"}, "vibrations": "calculated", "log10_prefactor_per_second_at_400_C": 11.8, "notes_on_the_results": {"doubts": ["An approximate top stands in for its transition state, so its rate is rough.", "Its top is a saddle that a separate search of ours found, and wasn't converged again here."]}}, "other_reactions": [{"equation": "aniline → NHPh* + H*, by N–H scission, opening one of the face's Si–O bonds", "r²SCAN+rVV10": {"reaction_energy_eV": -0.46}, "notes_on_the_results": {"doubts": ["At 400 °C its product mostly falls back."]}}]}}, "inhibitor_layers": {"Cu(111)": {"form": "a layer of C₆H₆N from aniline, held by N–Cu bonds (aniline → C₆H₆N* + ½ H₂)", "height_Å": 6.4, "bonds_to_the_face": {"N–Cu": {"for_each_molecule": 2.0, "mean_Å": 2.04}}, "share_of_the_face_hidden_from_above": 1.0, "widest_opening_from_above_Å": 0.1, "widest_opening_with_one_missing_Å": 1.8, "energy_of_adding_the_first_eV": {"r²SCAN+rVV10": -0.46, "rev-vdW-DF2": -0.1, "optB88-vdW": -0.18, "spread": "0.36 eV (78%)"}, "loss_by_NH₃": {"equation": "C₆H₆N* + NH₃ → aniline + NH₂*", "doubts": ["Some of these results are doubtful; see the notes after them."], "reaction_energy_with_the_by_product_in_the_gas_eV": {"r²SCAN+rVV10": 0.38, "rev-vdW-DF2": 0.26, "optB88-vdW": 0.44, "spread": "0.18 eV (47%)"}, "vibrations": "calculated", "log10_rate_per_molecule_per_second": {"r²SCAN+rVV10": [-3.5, -2.1, -1.1], "rev-vdW-DF2": [-3.8, -2.3, -1.3], "optB88-vdW": [-3.4, -2.0, -1.1], "spread": [0.4, 0.3, 0.2]}, "notes_on_the_results": {"doubts": ["The layer is crowded, in that its weakest molecule gains 0.6 eV less than a lone one in r²SCAN+rVV10. Any one molecule's loss can relieve that, so a fast loss may only thin the layer."]}}, "notes_on_the_results": {"doubts": ["At 200 °C, with the inhibitor at 100 Pa and what it gives off at 0.1 Pa, this layer's free energy is about 1.2 eV a cell above that of the clean face, by r²SCAN+rVV10 and a lone molecule's thermal terms. So it would fill only with more of the inhibitor, or less of that gas."]}}, "SiO₂": {"form": "a layer of C₆H₆N from aniline, held by N–Si bonds, in place of some of the face's OH (aniline + OH* → C₆H₆N* + H₂O)", "molecules_in_the_cell": 5, "molecules_per_nm2": 3.4, "height_Å": 3.9, "bonds_to_the_face": {"N–Si": {"mean_Å": 1.7}}, "hydrogen_bonds": {"the face's O–H to its N": {"for_each_molecule": 0.2, "mean_Å": 1.78}, "its N–H to the face's O": {"for_each_molecule": 0.2, "mean_Å": 2.17}}, "share_of_the_face_hidden_from_above": 0.81, "widest_opening_from_above_Å": 3.2, "widest_opening_with_one_missing_Å": 4.3, "energy_of_adding_the_first_eV": {"r²SCAN+rVV10": 0.11, "rev-vdW-DF2": 0.12, "optB88-vdW": -0.07, "HSE06-D3(BJ)": -0.05, "ωB97M-V": 0.0, "spread": "0.19 eV (173%)"}, "notes_on_the_results": {"doubts": ["By r²SCAN+rVV10 this form wouldn't be taken up in 100 s at 100 Pa and then stay for a second, between 100 and 300 °C, so the layer may not form.", "At 200 °C, with the inhibitor at 100 Pa and what it gives off at 0.1 Pa, this layer's free energy is about 0.4 eV a cell above that of a layer of 1 molecule, by r²SCAN+rVV10 and a lone molecule's thermal terms. So it would fill only with more of the inhibitor, or less of that gas."]}}}, "precursor_on_a_full_layer": {"Cu(111)": {"note": "These take the layer as given, though r²SCAN+rVV10 doesn't show it to stay at 400 or 550 °C.", "cell": "1.48 nm², with 212 atoms in the slab and its layer, 2×2 k-points and a cutoff of 510 eV", "whole_molecule": {"held_by": "no bond or hydrogen bond, going by distances", "shortest_distances_Å": {"its Cl to an inhibitor's H": 2.78}, "height_of_its_Ta_above_the_undisturbed_layer's_highest_heavy_atom_Å": 3.7, "bader_charge_of_the_bound_molecule_e": -0.14, "binding_energy_eV": {"r²SCAN+rVV10": -0.39, "rev-vdW-DF2": -0.36, "optB88-vdW": -0.53, "spread": "0.17 eV (44%)"}, "vibrations": "estimated", "desorption": {"log10_rate_constant_per_second": {"r²SCAN+rVV10": ["at once", "at once", "at once"], "rev-vdW-DF2": ["at once", "at once", "at once"], "optB88-vdW": [13.0, "at once", "at once"]}}}}, "SiO₂": "It wasn't calculated, since this layer isn't shown to stay at any of these temperatures, by any of the methods."}, "precursor_on_a_layer_with_one_molecule_missing": {"Cu(111)": {"note": "These take the layer as given, though r²SCAN+rVV10 doesn't show it to stay at 400 or 550 °C.", "cell": "1.48 nm², with 199 atoms in the slab and its layer, 2×2 k-points and a cutoff of 510 eV", "whole_molecule": {"held_by": "no bond or hydrogen bond, going by distances", "shortest_distances_Å": {"its Cl to an inhibitor's H": 2.89}, "height_of_its_Ta_above_the_undisturbed_layer's_highest_heavy_atom_Å": 3.3, "bader_charge_of_the_bound_molecule_e": -0.13, "binding_energy_eV": {"r²SCAN+rVV10": -0.46, "rev-vdW-DF2": -0.43, "optB88-vdW": -0.62, "spread": "0.19 eV (41%)"}, "vibrations": "estimated", "desorption": {"log10_rate_constant_per_second": {"r²SCAN+rVV10": ["at once", "at once", "at once"], "rev-vdW-DF2": ["at once", "at once", "at once"], "optB88-vdW": [12.0, 13.1, "at once"]}}}, "fastest_reaction_by_r²SCAN+rVV10_at_400_C": {"equation": "[C₆H₆N]* + TaCl₅ → Cl* + [C₆H₆N]TaCl₄, where the inhibitor's group is in square brackets", "doubts": ["Some of these results are doubtful; see the notes after them."], "sort": "an attack at the N that anchors the inhibitor, with a ligand going to the face's Cu", "lengths_at_its_top_Å": {"Ta–Cl, parting": 2.38, "Ta–N, forming": 3.02}, "reaction_energy_with_the_by_product_in_the_gas_eV": {"r²SCAN+rVV10": -0.77, "rev-vdW-DF2": -0.78, "optB88-vdW": -0.67, "spread": "0.11 eV (14%)"}, "vibrations": "estimated", "log10_prefactor_per_second_at_400_C": 12.8, "notes_on_the_results": {"doubts": ["Its saddle wasn't followed down to the reactants and the products.", "In the learned potential its products didn't keep the equation's bonds while they lay together on the surface, so only their energy apart is given."]}}}, "SiO₂": "It wasn't calculated, since this layer isn't shown to stay at any of these temperatures, by any of the methods."}, "comparison": {"about": "These are calculated steps on ideal slabs, and no forecast of whether or where a film grows, even where the methods agree. A rule that we built on such steps called 22 of 50 published cases of selective deposition rightly (44%), where always saying “no selectivity” gets 25. What follows comes from the same states as the rates above. The precursor's uptake is how often an empty site gains it for at least a second. Where the bound molecule stays that long, every collision is assumed to count, less any that a calculated saddle before that state turns back. Otherwise it's the collisions times the chance of its likeliest reaction that leaves its central atom there. It has a range where a product can fall back or carry that atom off, or where the whole molecule, if it ignored its neighbours, would fill most sites but leaves within a second, as the further step that uses that state up takes a second or no time. Where r²SCAN+rVV10 has a by-product leave within that second, its calculated exit is the further step, and gives no range. By our own criterion the inhibitor stays where a lone molecule takes the layer's form within 100 s at 100 Pa, and then can't return to the gas within a second. A form that loses an H to a metal, or an acidic one to a bare metallic nitride's N or a metal's adsorbed O (whose hop to the metal is assumed), stays instead unless it's over 0.2 eV uphill in free energy, with that H adsorbed or gone as H₂ at 0.1 Pa, and always where we lack the H's energy. The layer is then taken to be complete, unless heat removes one of its molecules, or takes one over the top of a scission on a metal (other than a β hydrogen's), within a second, which may only thin it, and the precursor then has no rate. Nor has it where a form that wouldn't last crosses such a top, or loses one of two fragments other than H, sooner than it returns to the gas. Otherwise, where no form stays the surface is taken to be clean, though a few molecules may still break there, and where only another form does, whose layer wasn't calculated, the precursor has no rate. A layer is full by our own cut-off on what a further molecule gains, and a missing molecule's site is as it was before the inhibitor came. Further bonds, cross-links and reactions of a molecule's leftover ligands are left out, and only a few sorts of loss were searched. A form that has given off a by-product is assumed not to return, though on a hydroxylated oxide it might, by taking a neighbouring OH's proton.", "the_inhibitor's_fate": {"Cu(111)": {"note": "These leave out its decomposition, which has no calculated rate.", "r²SCAN+rVV10": ["stays only if its by-product can't return", "doesn't stay", "doesn't stay"], "rev-vdW-DF2": ["doesn't stay", "doesn't stay", "doesn't stay"], "optB88-vdW": ["doesn't stay", "doesn't stay", "doesn't stay"]}, "SiO₂": {"r²SCAN+rVV10": ["reacts too slowly to stay", "reacts too slowly to stay", "reacts too slowly to stay"], "rev-vdW-DF2": ["reacts too slowly to stay", "reacts too slowly to stay", "reacts too slowly to stay"], "optB88-vdW": ["reacts too slowly to stay", "reacts too slowly to stay", "reacts too slowly to stay"], "HSE06-D3(BJ)": ["reacts too slowly to stay", "reacts too slowly to stay", "reacts too slowly to stay"], "ωB97M-V": ["reacts too slowly to stay", "reacts too slowly to stay", "reacts too slowly to stay"]}}, "log10_of_the_precursor's_uptake_on_Cu(111)_over_that_on_SiO₂": {"without the inhibitor": {"r²SCAN+rVV10": [0.0, "-2.0 to 0.2", "-4.4 to 0.4"], "rev-vdW-DF2": ["-4.6 to 0.4", "-6.9 to 0.7", "-8.2 to 0.7"], "optB88-vdW": ["-4.8 to 0.0", "-7.4 to 0.0", "-8.9 to -0.1"], "spread": [4.8, 5.4, 4.5]}}, "at_400_C": {"the inhibitor": "By r²SCAN+rVV10, on Cu(111) the inhibitor doesn't stay, and on SiO₂ it reacts too slowly to stay. On SiO₂ the inhibitor would react in about 10^3.9 s, so a longer dose or a slightly lower barrier would leave some of it. On SiO₂ the inhibitor's own barrier is rough, as its top is no saddle.", "without the inhibitor": "By r²SCAN+rVV10, on Cu(111) the precursor is taken up by reacting (TaCl₅ → TaCl₄* + Cl*), at about 10^2 s⁻¹, or at about 10^4 s⁻¹ if that product, which can fall back, is used up at once. On SiO₂ the precursor is taken up by reacting (O–H* + TaCl₅ → O–TaCl₄* + HCl), at about 10^4 s⁻¹. Its calculated uptake is left undecided between the two by all 3 methods. It's over 1 s⁻¹ on both by r²SCAN+rVV10."}}, "run_times": {"about": "Measured hours of all the calculations that this pair draws on, most of which other records share. A card is a GPU.", "programs": ["dft", "dft", "PET-MAD-S 1.6.0", "dft-python", "simple-dftd3 1.7"], "r²SCAN+rVV10": {"core_hours": 1041.69}, "rev-vdW-DF2": {"core_hours": 183.72}, "optB88-vdW": {"core_hours": 158.49}, "HSE06-D3(BJ)": {"core_hours": 7.89, "card_hours": 0.09}, "ωB97M-V": {"core_hours": 19.62, "card_hours": 0.16}, "searches, and other runs": {"core_hours": 551.6, "card_hours": 0.21}}}